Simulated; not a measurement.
{"formula": "Rb4Ag3Cl10", "space_group": "I4/mmm", "property": "relaxed structure and formation energy", "method": {"name": "r²SCAN+rVV10", "program": "dft", "known_error": "On compounds with a large volume per atom in our tests, it missed measured formation enthalpies by 0.06 eV per atom and volumes by 1.7% on average. Its competing phases and elements may have used any of our builds. Put on one zero, their energies agreed within 0.13 meV per atom in nine of ten, but about one magnetic run in fifty ended in another state."}, "notes": ["A learned potential took the relaxation's first steps, and DFT finished it. No distortion of lower symmetry was looked for, except any that an order of spins or orbitals brings, so the crystal may be unstable against one.", "The hull is built from a list of measured and predicted phases of these elements, in the same method. Most of those were relaxed by a learned potential and then loosely by DFT, which in a few left the potential's cell as it was.", "In our tests the cohesive energies of 22 transition metals missed by 0.4 eV per atom on average, and a compound carries its elements' errors in proportion.", "The states at the Fermi level are averaged over about 0.1 eV.", "A label such as Rb1 counts that element's sites, in the structure's order.", "The formation energy is relative to bcc Rb, fcc Ag and Cl₂ molecules.", "Our list of phases has no other structure of this formula, so none was compared."], "caution": "Some of these results are doubtful; see the notes after them.", "values": {"formation_energy_eV_per_atom": -1.47, "energy_above_hull_meV_per_atom": 4, "cohesive_energy_eV_per_atom": 3.0, "band_gap_eV": 0.0, "states_at_fermi_level_per_eV_per_atom": 0.26, "unenhanced_sommerfeld_coefficient_mJ_per_K2_per_mol_of_atoms": 0.61, "density_g_per_cm3": 3.68, "volume_Å3_per_atom": 27.05, "magnetic_order": "none", "dimensions_of_bonding": 3, "is_polar": false, "nearest_neighbours_Å": {"Ag–Cl": 2.51, "Rb–Cl": 3.23}, "neighbours": {"Rb1": "9 Cl (1 at 3.23, 4 at 3.39 and 4 at 3.59 Å)", "Rb2": "12 Cl (4 at 3.53, 4 at 3.54 and 4 at 3.57 Å) [RbCl₁₂ cuboctahedron]", "Ag1 and Ag2": "6 Cl at 2.51 to 2.57 Å [AgCl₆ octahedron]", "Cl1, Cl2 and Cl4": "2 Ag at 2.51 to 2.55 Å (175 to 180° apart) and 4 Rb at 3.39 to 3.57 Å", "Cl3": "1 Ag at 2.57 Å and 5 Rb (1 at 3.23 and 4 at 3.59 Å)"}, "lowest_mixture_of_other_formulas": [{"formula": "RbAgCl3", "space_group": "Pm-3m", "share_of_atoms": 0.882, "formation_energy_eV_per_atom": -1.366, "structure_is_from": "the Materials Project"}, {"formula": "RbCl", "space_group": "Pm-3m", "share_of_atoms": 0.118, "formation_energy_eV_per_atom": -2.282, "structure_is_from": "the Materials Project"}], "energy_above_that_mixture_meV_per_atom": 4}, "structure": {"cell": {"a": 5.044, "c": 36.155}, "sites": [["Rb", "4e", 0, 0, 0.3002], ["Rb", "4e", 0, 0, 0.4318], ["Ag", "2a", 0, 0, 0], ["Ag", "4e", 0, 0, 0.1399], ["Cl", "4c", 0, 0.5, 0], ["Cl", "4e", 0, 0, 0.0694], ["Cl", "4e", 0, 0, 0.2109], ["Cl", "8g", 0, 0.5, 0.1371]], "relaxed_in": "r²SCAN+rVV10", "before_relaxation": {"source": "a calculated one from the Alexandria database", "space_group": "I4/mmm", "cell": {"a": 5.144, "c": 37.055}, "sites": [["Rb", "4e", 0, 0, 0.2995], ["Rb", "4e", 0, 0, 0.4315], ["Ag", "2a", 0, 0, 0], ["Ag", "4e", 0, 0, 0.1397], ["Cl", "4c", 0, 0.5, 0], ["Cl", "4e", 0, 0, 0.0689], ["Cl", "4e", 0, 0, 0.2103], ["Cl", "8g", 0, 0.5, 0.1371]]}}, "notes_on_the_results": {"notes": ["Through its 6 Cl, Ag1 shares corners with 6 Ag (Ag–Cl–Ag 180°). Through its 6 Cl, Ag2 shares corners with 5 Ag (Ag–Cl–Ag 175 to 180°). That count leaves out Rb.", "The RbCl in the mixture lies 5 meV per atom below its usual form, which is in space group Fm-3m (COD 9009736).", "The relaxed crystal is itself among the listed phases, one from Alexandria.", "No lower state came from starting with parallel or opposed spins.", "By the formula's charges, there are holes on its Ag or its anions, which r²SCAN+rVV10 may spread too far. So the real crystal may have moments or a gap, as most other salts with such holes do in our calculations."]}, "run_times": {"relaxation_and_ground_state": ["The learned potential PET-MAD, first guess at the structure, which DFT may not use (17 atoms): 16 s on 4 vCPUs (AMD EPYC).", "r²SCAN+rVV10 single point, 9 runs: from 10 s (17 atoms, 25 k-points, spin-polarised) to 30 s (34 atoms, 36 k-points, spin-polarised, light settings) on 16 vCPUs, summing to 2.3 min.", "r²SCAN+rVV10 single point, 8 runs (17 atoms, light settings): from 8 s (64 k-points) to 34 s (49 k-points, spin-polarised) on 4 vCPUs (Intel Xeon), summing to 2.5 min.", "r²SCAN+rVV10 single point (34 atoms, 36 k-points, spin-polarised, light settings): 3 s on one H100 GPU.", "r²SCAN+rVV10 relaxation, 2 runs (17 atoms): 15 s (200 k-points, 5 steps) and 47 s (81 k-points, 6 steps) on 16 vCPUs.", "r²SCAN+rVV10 single point with band energies (17 atoms, 128 k-points, bands at 74 k-points): 3 s on one H100 GPU.", "Together these used 64 vCPU-minutes and 6 s of an H100."]}}